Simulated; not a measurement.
{"formula": "Ba2ScTaO6", "space_group": "Fm-3m", "property": "refractive index and optical absorption", "method": {"name": "r²SCAN by independent particles, moved to HSE06's gap, without excitons, local fields, phonons or spin–orbit coupling", "program": "dft", "known_error": "In our tests on 54 crystals with direct gaps over 1.2 eV, it missed the refractive index measured below the gap by 3% on average, while Abbe numbers were about a quarter too high, and absorption near the edge was often only half the measured."}, "notes": ["The onsets share the error of HSE06's gap. In our tests on 35 oxides of early transition metals to which it gave over 4 eV, HSE06's gap was always wider than the measured one, mostly an edge of absorption, by 1.0 eV on average.", "The remaining notes are on the crystal's structure and ground state.", "In a wide-gap oxide of Ti, V, Nb, Ta, Mo or W, the gap in r²SCAN is typically 0 to 15% below the measured edge of absorption, by our tests."], "caution": "Some of these results are doubtful; see the notes after them.", "values": {"refractive_index_at_long_wavelengths": 2.06, "electronic_permittivity": 4.25, "refractive_index_at_589_nm": 2.11, "abbe_number": 34, "onset_of_direct_absorption_at_1_per_μm_eV": 4.9, "onset_above_band_gap_eV": 0.23, "onset_of_direct_absorption_at_10_per_μm_eV": 5.35, "direct_absorption_at_589_nm_per_μm": 0, "efficiency_of_an_ideal_solar_cell_0.5_μm_thick_by_direct_absorption_percent": 0.0}, "structure": {"cell": {"a": 8.237}, "sites": [["Ba", "8c", 0.25, 0.25, 0.25], ["Sc", "4a", 0, 0, 0], ["Ta", "4b", 0.5, 0.5, 0.5], ["O", "24e", 0.2574, 0, 0]], "relaxed_in": "r²SCAN", "starting_structure": "a calculated one from the Materials Project"}, "ground_state": {"method": "r²SCAN", "program": "dft", "energy_above_hull_meV_per_atom": 0, "magnetic_order": "none"}, "notes_on_the_results": {"notes": ["Every transition is moved up by 1.05 eV, which makes the least direct gap 4.68 eV, as in HSE06. That is also its band gap.", "The transition across r²SCAN's least direct gap, at Γ, is forbidden or nearly so: its Kane energy 2|p|²/m is under 0.01 eV. The first transition at that point whose mean Kane energy is 1 eV or more lies 0.21 eV higher.", "Up to 12 eV, the mean ε₂, smoothed, has peaks of 6.6 at 7.6 eV and 6.1 at 9.6 eV.", "Spin–orbit coupling, which is left out, narrows the least direct gap by 0.07 eV, and may move the onsets by as much."]}, "run_times": {"this_property": ["HSE06 single point (10 atoms, 4×4×4 k-mesh): 8 s on 16 vCPUs (AMD EPYC).", "r²SCAN single point with independent-particle optics, 2 runs (10 atoms, 5×5×5 k-mesh): 6 s (1 k-point for the optics, 38 empty bands) and 69 s (51 empty bands) on 4 vCPUs (AMD EPYC).", "Together these used 7.1 vCPU-minutes."]}}